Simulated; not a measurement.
{"formula": "La2Mg3Ru2", "space_group": "C2/m", "property": "Bader charges", "method": {"name": "r²SCAN, with Bader's analysis of the density", "program": "our DFT code", "known_error": "In our tests on over 100 crystals, our DFT code's and VASP's mean charges of an element differed by 0.01 e in the median, and by about 0.3 e at most, in perchlorates, where our DFT code's match a calculation with all the electrons."}, "notes": ["Sites are numbered by element in the order of the structure's list, and are given only where an element's atoms differ by 0.05 e or more.", "A Bader charge is not an oxidation state: in a salt it's usually smaller, and in an alloy it also counts how the atoms share the space.", "Our own script averages the atoms' charges, and gives any maximum of the density on a bond between two like atoms of a non-metal or metalloid to those atoms.", "Electrons between the atoms, as in an electride, count as an atom's unless the density has a maximum there."], "caution": "The crystal's structure or ground state is in some doubt; see the notes after the results.", "values": {"mean_charges_e": {"La": 1.18, "Mg": 0.98, "Ru": -2.65}, "charges_of_unlike_sites_e": {"Mg1": 1.07, "Mg2": 0.94}, "mean_basin_volumes_Å3": {"La": 24.5, "Mg": 13.0, "Ru": 38.5}}, "structure": {"cell": {"a": 10.429, "b": 4.538, "c": 7.069, "beta": 99.53}, "sites": [["La", "4i", 0.3682, 0, 0.6399], ["Mg", "2a", 0, 0, 0], ["Mg", "4i", 0.3234, 0, 0.1365], ["Ru", "4i", 0.0774, 0, 0.6464]], "relaxed_in": "r²SCAN", "starting_structure": "a calculated one from the Alexandria database"}, "ground_state": {"method": "r²SCAN", "program": "our DFT code", "energy_above_hull_meV_per_atom": 73, "magnetic_order": "none"}, "notes_on_the_results": {"notes": ["The remaining notes are on the crystal's structure and ground state.", "Started from a learned potential's guess instead, DFT relaxes the crystal into another form, with space group C2/m and 22.77 Å³ per atom, which is 10 meV per atom lower, and which the energy above the hull doesn't count."]}, "run_times": {"this_property": ["Our DFT code, r²SCAN single point with Bader charges (7 atoms, 576 k-points): 11 s on 16 vCPUs (AMD EPYC)."]}}